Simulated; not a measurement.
{"formula": "Ni5Zn4In", "space_group": "P4/mmm", "property": "relaxed structure and formation energy", "method": {"name": "r²SCAN", "program": "dft", "known_error": "On alloys and other crystals with few anions or none in our tests, it missed measured formation enthalpies by 0.05 eV per atom and volumes by 1.5% on average. Its competing phases and elements may have used any of our builds. Put on one zero, their energies agreed within 0.13 meV per atom in nine of ten, but about one magnetic run in fifty ended in another state."}, "notes": ["A learned potential took the relaxation's first steps, and DFT finished it. No distortion of lower symmetry was looked for, except any that an order of spins or orbitals brings, so the crystal may be unstable against one.", "The hull is built from a list of measured and predicted phases of these elements, in the same method. Most of those were relaxed by a learned potential and then loosely by DFT, which in a few left the potential's cell as it was.", "In our tests the cohesive energies of 22 transition metals missed by 0.4 eV per atom on average, and a compound carries its elements' errors in proportion.", "The states at the Fermi level are averaged over about 0.1 eV.", "A label such as Ni1 counts that element's sites, in the structure's order.", "The formation energy is relative to ferromagnetic fcc Ni, hcp Zn and tetragonal In.", "Our list of phases has no other structure of this formula, so none was compared."], "values": {"formation_energy_eV_per_atom": -0.206, "energy_above_hull_meV_per_atom": 42, "cohesive_energy_eV_per_atom": 3.36, "band_gap_eV": 0.0, "states_at_fermi_level_per_eV_per_atom": 0.55, "unenhanced_sommerfeld_coefficient_mJ_per_K2_per_mol_of_atoms": 1.31, "density_g_per_cm3": 9.06, "volume_Å3_per_atom": 12.27, "magnetic_order": "none", "list_of_orders": [{"order": "parallel spins (0.2 μB on Ni)", "energy_meV_per_magnetic_atom": -1.1}, {"order": "no moments", "energy_meV_per_magnetic_atom": 0}], "dimensions_of_bonding": 3, "is_polar": false, "nearest_neighbours_Å": {"Ni–Zn": 2.47, "Ni–In": 2.71}, "neighbours": {"Ni1": "8 Zn at 2.47 Å and 6 Ni (2 at 2.77 and 4 at 2.89 Å)", "Ni2": "8 Zn (4 at 2.47 and 4 at 2.48 Å) and 6 Ni (1 at 2.77, 1 at 2.79 and 4 at 2.89 Å)", "Ni3": "4 Zn at 2.47 Å, 4 In at 2.71 Å and 5 Ni (1 at 2.79 and 4 at 2.89 Å)", "Zn1": "8 Ni at 2.47 Å and 6 Zn (1 at 2.78, 1 at 2.79 and 4 at 2.89 Å)", "Zn2": "8 Ni (4 at 2.47 and 4 at 2.48 Å) and 5 Zn (1 at 2.79 and 4 at 2.89 Å)", "In": "8 Ni at 2.71 Å and 4 In at 2.89 Å"}, "shortest_distances_of_other_pairs_Å": {"Zn–In": 3.16}, "lowest_mixture_of_other_formulas": [{"formula": "NiZn", "space_group": "P4/mmm", "share_of_atoms": 0.8, "formation_energy_eV_per_atom": -0.254, "structure_is_from": "the Materials Project"}, {"formula": "NiIn", "space_group": "P6/mmm", "share_of_atoms": 0.2, "formation_energy_eV_per_atom": -0.222, "structure_is_from": "the Materials Project"}], "energy_above_that_mixture_meV_per_atom": 42}, "structure": {"cell": {"a": 2.894, "c": 14.658}, "sites": [["Ni", "1a", 0, 0, 0], ["Ni", "2g", 0, 0, 0.1887], ["Ni", "2g", 0, 0, 0.3793], ["Zn", "2h", 0.5, 0.5, 0.0947], ["Zn", "2h", 0.5, 0.5, 0.2848], ["In", "1d", 0.5, 0.5, 0.5]], "relaxed_in": "r²SCAN", "before_relaxation": {"source": "a calculated one from the Alexandria database", "space_group": "P4/mmm", "cell": {"a": 2.938, "c": 14.849}, "sites": [["Ni", "1a", 0, 0, 0], ["Ni", "2g", 0, 0, 0.1892], ["Ni", "2g", 0, 0, 0.3802], ["Zn", "2h", 0.5, 0.5, 0.0947], ["Zn", "2h", 0.5, 0.5, 0.2849], ["In", "1d", 0.5, 0.5, 0.5]]}}, "notes_on_the_results": {"notes": ["This is the lowest state found from nine collinear starts. The list's distances and energies, per magnetic atom, are from rougher runs with fewer k-points, on the structure relaxed from parallel spins. With the two compared states relaxed and with the full k-points, the lowest of them loses its moments. The atoms that count as magnetic here are 2/5 of the Ni."]}, "run_times": {"relaxation_and_ground_state": ["The learned potential PET-OMat, first guess at the structure, which DFT may not use (10 atoms): 10 s on 4 vCPUs (AMD EPYC).", "r²SCAN single point, 12 runs: from 9 s (10 atoms, 64 k-points, spin-polarised) to 42 s (10 atoms, 288 k-points, spin-polarised, light settings) on 4 vCPUs (AMD EPYC), summing to 5.0 min.", "r²SCAN single point, 2 runs (10 atoms, 864 k-points, spin-polarised): 19 to 21 s each on 16 vCPUs (AMD EPYC).", "r²SCAN relaxation (10 atoms, 324 k-points, 6 steps): 18 s on 4 vCPUs (AMD EPYC).", "r²SCAN single point with band energies (10 atoms, 392 k-points, bands at 198 k-points): 9 s on 16 vCPUs (AMD EPYC).", "Together these used 35 vCPU-minutes."]}}